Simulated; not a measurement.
{"material": "amorphous SiO₂/largely crystalline HfO₂ with an oxide layer of 75% Ba and 25% Yb", "family": "dipole layers between amorphous silica and largely crystalline hafnia", "design": {"dopant": "Yb", "codopant": "Ba", "share": 75}, "added_cations_1e14_per_cm2": {"Ba": 5.44, "Yb": 1.81}, "method": "Learned potentials made this structure. NEP89 quenched the two films, and PET-MAD relaxed them, and then, with every mass set to 25 u, melted the middle of the stack at 5000 K, held it at 3200 K for 4.5 ps, cooled it to 1400 K in 9 ps and then to 100 K, and relaxed it. r²SCAN in VASP at 420 eV (PAW, Γ point, dipole correction) then relaxed it for up to 12 steps, towards 0.12 eV/Å. Atoms tagged 0 stayed where the potentials put them, and those tagged 2 moved as one body. A threshold shift is the vacuum step of a blank, which is the same stack with a layer of HfO₂, less this stack's. The learned potential is poor for open 4f shells, so it melted Lu in place of Yb, and only the DFT relaxation tells the two apart. There Yb is trivalent, with its 4f electrons held in the core, so their levels are left out of the gap. Our DFT code has no PAW file of Eu, Gd or Yb with 4f in the core, so VASP calculated these cells. The undoped ones are our DFT code's.", "check_against_measurements": "This method missed its check: for six elements, differences between mean shifts were 0.32 V off, where 0.25 was allowed and predicting no change gives 0.44. That supports a large change's direction, and not its size. The other quantities are unchecked. No measured shift was compared for Ba. No measured shift was compared for Yb.", "limits": "There is no silicon channel, gate metal or fixed charge, and the layer was put at the interface by hand. The potentials have no explicit long-range electrostatics. PET-MAD's energies favour large dipoles more than r²SCAN's do, so it probably exaggerates differences between layers. The slab's free faces can set its gap. The melt's height is fixed by an assumed volume for each oxide, which the added thickness mostly repeats.", "note": "This is one small glass. Its step scatters from glass to glass by 0.6 to 1.2 V, depending on the layer, so only the mean of many is a prediction. A state's shares are of its weight inside VASP's PAW spheres, and another division would give other shares.", "zero_of_the_shifts": "The blank only adds HfO₂ to HfO₂, which should shift nothing, yet its vacuum step lies 0.26 ± 0.05 V from that of the stack with no layer, for an unknown cause. So the zero of these shifts is unsure by about that much, and those from the blank were mostly more negative than the measured ones.", "threshold_shift_of_all_cells_V": {"mean": -1.179, "standard_error": 0.086, "cells": 127, "mean_from_the_stack_with_no_layer": -0.911}, "r2SCAN": {"vacuum_step_hafnia_less_silica_eV": -1.824, "slab_gap_eV": 3.343, "highest_filled_state_shares": {"O": 0.95, "Si": 0.01, "Hf": 0.0, "Ba": 0.03, "Yb": 0.01}, "lowest_empty_state_shares": {"O": 0.15, "Si": 0.0, "Hf": 0.85, "Ba": 0.0, "Yb": 0.0}, "threshold_shift_V": 0.034, "largest_force_left_eV_per_angstrom": 0.047, "dopants": {"Ba": {"effective_coordination_number": 5.53, "oxygen_bond_angstrom": 2.715, "share_of_its_oxygens_on_Si": 0.52, "share_of_its_oxygens_on_Hf": 0.44}, "Yb": {"effective_coordination_number": 5.74, "oxygen_bond_angstrom": 2.24, "share_of_its_oxygens_on_Si": 0.0, "share_of_its_oxygens_on_Hf": 0.92}}, "Si_O_Si_bridges": 45, "oxygens_on_one_Si": 6, "O_O_bonds": 0}, "structure_from_the_learned_potentials": {"cell_angstrom": [10.5, 10.5, 30.0], "elements": "O O Si O Si O Si O O O O Si O Si O O Si O O O O O O Si O O O O Si O O O Si Si Si O O Si O O Si O Si O O Si Si O O Si O Si Si O Si Si O O O O O O O O O O O Si O O Si Si Hf O O Hf O Hf Hf O O O O O O Hf O Hf O O O O O Hf Hf O Hf Hf O O Hf Hf O O Hf Hf Hf O O Hf O Hf O O O O O O Hf Hf O O O Hf O Hf O O O O O O O O O O O O Hf O O O Hf Hf Ba Ba Ba O O O O O O Ba Ba Yb O Yb O Ba O", "tags": "11100011000100101010111111001111011110100100110001010000101110011011010122222211221222221121222212211121121121211122221212121121112111112112112111111111111111111", "positions_angstrom": [[7.237, 2.794, 10.644], [3.631, 5.586, 10.021], [0.709, 6.081, 11.019], [10.055, 2.446, 9.216], [4.059, 4.326, 6.266], [10.076, 6.903, 8.058], [3.464, 6.124, 11.522], [6.939, 6.694, 12.738], [9.13, 8.247, 6.179], [6.52, 6.773, 8.021], [8.006, 0.011, 6.111], [4.366, 8.858, 10.802], [5.602, 4.932, 6.2], [1.937, 6.441, 5.958], [1.154, 7.305, 10.033], [5.473, 0.71, 6.849], [10.267, 7.936, 13.083], [7.048, 4.171, 8.253], [9.956, 9.004, 11.869], [9.766, 10.467, 7.964], [8.78, 0.262, 10.392], [5.585, 8.036, 10.144], [3.568, 9.639, 9.651], [2.763, 0.6, 9.613], [4.881, 3.359, 9.625], [10.212, 6.52, 12.241], [3.003, 5.303, 5.42], [2.064, 6.485, 7.584], [7.014, 2.569, 12.253], [8.921, 7.793, 14.042], [2.104, 3.403, 9.657], [4.615, 5.482, 12.472], [3.913, 1.186, 6.693], [8.565, 9.307, 11.057], [6.425, 3.854, 9.711], [4.829, 9.908, 11.956], [1.987, 5.636, 11.951], [9.46, 9.825, 6.474], [6.477, 5.259, 10.568], [7.665, 1.368, 8.306], [1.809, 9.397, 6.216], [8.15, 8.114, 10.014], [6.841, 5.403, 7.198], [6.835, 9.361, 8.225], [5.567, 1.86, 12.494], [0.548, 3.301, 10.194], [6.793, 7.977, 9.08], [0.389, 10.054, 5.69], [3.007, 0.001, 5.983], [4.252, 0.923, 12.25], [3.948, 2.685, 5.974], [3.486, 4.145, 9.285], [1.074, 7.456, 8.419], [0.328, 6.162, 5.653], [9.141, 1.09, 8.98], [9.542, 6.713, 6.531], [3.482, 1.388, 10.922], [3.537, 4.511, 7.747], [7.5, 9.24, 12.331], [6.873, 4.113, 12.876], [0.061, 4.897, 10.152], [3.166, 1.264, 8.138], [1.465, 8.93, 7.778], [0.414, 2.932, 11.73], [3.52, 7.731, 11.611], [2.218, 7.992, 5.454], [6.567, 8.426, 14.771], [6.205, 5.404, 12.157], [8.254, 5.712, 6.418], [1.26, 0.511, 10.04], [6.946, 0.243, 7.355], [7.378, 8.054, 13.463], [9.895, 8.897, 24.142], [2.891, 2.4, 22.574], [8.14, 4.804, 24.569], [8.144, 0.99, 23.054], [9.889, 2.402, 22.571], [4.642, 0.99, 23.057], [4.593, 5.244, 19.397], [8.079, 1.174, 20.876], [2.892, 7.648, 22.557], [1.143, 10.042, 24.574], [8.176, 9.027, 20.584], [8.146, 10.046, 24.575], [9.893, 5.12, 22.755], [6.394, 8.898, 24.146], [6.392, 10.374, 22.765], [1.145, 6.235, 23.037], [5.584, 2.698, 15.937], [4.689, 3.799, 20.863], [4.64, 10.045, 24.58], [4.66, 8.938, 20.3], [9.898, 7.648, 22.555], [2.894, 3.653, 24.155], [6.392, 3.656, 24.15], [8.141, 2.36, 24.526], [3.061, 2.474, 20.494], [9.891, 3.654, 24.153], [9.894, 10.374, 22.759], [9.803, 9.329, 18.666], [4.615, 10.366, 18.742], [6.872, 2.626, 17.312], [4.644, 2.358, 24.531], [9.878, 1.398, 18.954], [6.458, 7.905, 20.345], [1.143, 0.989, 23.053], [9.748, 2.556, 20.563], [1.173, 6.528, 20.771], [1.143, 7.599, 24.513], [9.92, 7.859, 20.331], [1.143, 4.798, 24.571], [1.187, 5.272, 18.727], [3.025, 1.262, 18.902], [6.365, 6.478, 18.879], [6.393, 5.121, 22.749], [8.146, 7.606, 24.508], [6.388, 2.4, 22.57], [2.895, 5.118, 22.757], [2.815, 7.906, 20.306], [8.144, 6.238, 23.035], [1.103, 9.089, 20.534], [4.644, 4.802, 24.571], [8.209, 6.523, 20.861], [2.893, 8.896, 24.145], [1.18, 1.51, 20.82], [8.162, 0.034, 19.116], [1.139, 2.355, 24.528], [8.013, 3.66, 20.582], [9.918, 6.584, 18.637], [3.003, 6.513, 18.747], [6.395, 7.651, 22.556], [4.538, 10.432, 16.808], [1.124, 0.544, 17.057], [8.1, 0.994, 17.007], [2.743, 9.227, 18.625], [0.986, 4.103, 17.185], [4.647, 7.605, 24.508], [6.616, 9.247, 18.604], [6.291, 2.598, 20.515], [2.893, 10.373, 22.761], [10.407, 4.188, 19.773], [4.66, 1.217, 20.918], [4.644, 6.237, 23.036], [1.154, 0.08, 18.993], [2.579, 9.131, 15.864], [9.704, 4.003, 13.627], [8.175, 7.954, 16.793], [3.438, 0.886, 13.641], [0.985, 8.41, 13.953], [8.136, 1.876, 13.116], [6.092, 3.903, 18.767], [4.619, 6.506, 20.913], [8.454, 3.855, 17.245], [2.957, 2.377, 16.038], [0.847, 0.698, 12.609], [8.223, 5.154, 19.13], [6.301, 1.322, 18.895], [10.16, 2.295, 16.824], [0.402, 2.328, 14.914], [6.277, 0.483, 14.726], [2.82, 4.052, 19.256]]}, "structure_after_r2SCAN": {"cell_angstrom": [10.5, 10.5, 30.0], "elements": "O O Si O Si O Si O O O O Si O Si O O Si O O O O O O Si O O O O Si O O O Si Si Si O O Si O O Si O Si O O Si Si O O Si O Si Si O Si Si O O O O O O O O O O O Si O O Si Si Hf O O Hf O Hf Hf O O O O O O Hf O Hf O O O O O Hf Hf O Hf Hf O O Hf Hf O O Hf Hf Hf O O Hf O Hf O O O O O O Hf Hf O O O Hf O Hf O O O O O O O O O O O O Hf O O O Hf Hf Ba Ba Ba O O O O O O Ba Ba Yb O Yb O Ba O", "tags": "11100011000100101010111111001111011110100100110001010000101110011011010122222211221222221121222212211121121121211122221212121121112111112112112111111111111111111", "positions_angstrom": [[7.274, 2.797, 10.607], [3.655, 5.562, 10.028], [0.742, 6.072, 10.996], [10.055, 2.446, 9.216], [4.059, 4.326, 6.266], [10.076, 6.903, 8.058], [3.482, 6.103, 11.526], [6.98, 6.666, 12.726], [9.13, 8.247, 6.179], [6.52, 6.773, 8.021], [8.006, 0.011, 6.111], [4.368, 8.835, 10.785], [5.602, 4.932, 6.2], [1.937, 6.441, 5.958], [1.184, 7.306, 10.028], [5.473, 0.71, 6.849], [10.327, 7.954, 13.044], [7.048, 4.171, 8.253], [9.992, 9.021, 11.839], [9.766, 10.467, 7.964], [8.774, 0.264, 10.382], [5.582, 8.009, 10.134], [3.564, 9.632, 9.649], [2.777, 0.604, 9.619], [4.891, 3.331, 9.614], [10.247, 6.538, 12.206], [3.003, 5.303, 5.42], [2.064, 6.485, 7.584], [7.079, 2.561, 12.211], [8.974, 7.799, 13.993], [2.122, 3.386, 9.644], [4.629, 5.477, 12.5], [3.913, 1.186, 6.693], [8.591, 9.307, 11.039], [6.428, 3.849, 9.702], [4.871, 9.865, 11.937], [2.004, 5.613, 11.951], [9.46, 9.825, 6.474], [6.463, 5.25, 10.565], [7.665, 1.368, 8.306], [1.809, 9.397, 6.216], [8.156, 8.112, 10.008], [6.841, 5.403, 7.198], [6.835, 9.361, 8.225], [5.661, 1.799, 12.465], [0.566, 3.291, 10.176], [6.793, 7.977, 9.08], [0.389, 10.054, 5.69], [3.007, 0.001, 5.983], [4.329, 0.882, 12.245], [3.948, 2.685, 5.974], [3.501, 4.128, 9.281], [1.074, 7.456, 8.419], [0.328, 6.162, 5.653], [9.141, 1.09, 8.98], [9.542, 6.713, 6.531], [3.519, 1.361, 10.942], [3.537, 4.511, 7.747], [7.532, 9.237, 12.319], [6.882, 4.086, 12.854], [0.092, 4.896, 10.124], [3.166, 1.264, 8.138], [1.465, 8.93, 7.778], [0.433, 2.954, 11.717], [3.526, 7.711, 11.601], [2.218, 7.992, 5.454], [6.621, 8.405, 14.753], [6.22, 5.387, 12.156], [8.254, 5.712, 6.418], [1.271, 0.552, 10.043], [6.946, 0.243, 7.355], [7.415, 8.033, 13.434], [10.312, 9.073, 23.899], [3.308, 2.576, 22.33], [8.557, 4.98, 24.325], [8.561, 1.166, 22.81], [10.306, 2.578, 22.327], [5.059, 1.166, 22.813], [4.99, 5.392, 19.185], [8.496, 1.326, 20.652], [3.309, 7.824, 22.314], [1.56, 10.218, 24.331], [8.58, 9.174, 20.351], [8.563, 10.222, 24.331], [10.31, 5.297, 22.511], [6.811, 9.075, 23.903], [6.809, 10.551, 22.521], [1.562, 6.412, 22.793], [5.988, 2.826, 15.727], [5.098, 3.955, 20.629], [5.057, 10.222, 24.336], [5.056, 9.081, 20.089], [10.315, 7.824, 22.311], [3.311, 3.829, 23.912], [6.81, 3.833, 23.907], [8.558, 2.536, 24.282], [3.465, 2.632, 20.266], [10.308, 3.83, 23.909], [10.312, 10.551, 22.515], [10.209, 9.476, 18.464], [5.003, 10.515, 18.551], [7.259, 2.782, 17.107], [5.062, 2.534, 24.287], [10.281, 1.526, 18.751], [6.86, 8.06, 20.124], [1.56, 1.165, 22.809], [10.155, 2.701, 20.334], [1.589, 6.68, 20.551], [1.56, 7.776, 24.269], [10.326, 8.024, 20.103], [1.56, 4.974, 24.327], [1.59, 5.431, 18.517], [3.433, 1.422, 18.691], [6.792, 6.635, 18.662], [6.81, 5.298, 22.505], [8.563, 7.782, 24.264], [6.805, 2.577, 22.326], [3.312, 5.294, 22.513], [3.217, 8.059, 20.074], [8.561, 6.415, 22.791], [1.507, 9.237, 20.318], [5.062, 4.978, 24.327], [8.624, 6.678, 20.638], [3.31, 9.073, 23.901], [1.591, 1.666, 20.597], [8.571, 0.187, 18.898], [1.556, 2.531, 24.284], [8.424, 3.791, 20.33], [10.334, 6.731, 18.431], [3.408, 6.664, 18.526], [6.812, 7.827, 22.312], [4.906, 10.568, 16.636], [1.53, 0.718, 16.865], [8.482, 1.149, 16.832], [3.143, 9.383, 18.428], [1.398, 4.269, 16.984], [5.064, 7.781, 24.264], [6.998, 9.413, 18.418], [6.692, 2.758, 20.282], [3.31, 10.549, 22.518], [10.811, 4.323, 19.537], [5.068, 1.385, 20.694], [5.061, 6.413, 22.792], [1.566, 0.228, 18.777], [2.936, 9.27, 15.6], [9.723, 4.096, 13.563], [8.426, 8.015, 16.662], [3.537, 0.843, 13.653], [1.045, 8.413, 13.925], [8.252, 1.899, 13.032], [6.48, 4.061, 18.539], [5.037, 6.658, 20.683], [8.842, 4.008, 17.025], [3.327, 2.548, 15.806], [0.878, 0.745, 12.63], [8.652, 5.299, 18.918], [6.696, 1.478, 18.685], [10.536, 2.455, 16.672], [0.594, 2.468, 14.734], [6.617, 0.496, 14.666], [3.207, 4.227, 19.08]]}, "run_times": ["melt and quench of 2 cells with the learned potential PET-MAD, 64 runs (161 atoms): 2,278 to 5,481 s each on 4 vCPUs (AMD EPYC, Intel Xeon).", "r²SCAN relaxation in VASP, 127 runs (161 atoms): 1,347 to 9,140 s each on 16 vCPUs (AMD EPYC, Intel Xeon).", "HSE06 single point in VASP, 4 runs (161 atoms): 1,898 to 2,344 s each on 16 vCPUs (AMD EPYC)."]}